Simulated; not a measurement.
{"formula": "Zr4NbRu5", "space_group": "P4/mmm", "property": "electric field gradients and quadrupole couplings", "method": {"name": "r²SCAN", "program": "dft", "known_error": "In our tests on 74 crystals, none a known magnet or with a U, 83 quadrupole couplings lay typically 10% from the measured ones, but small ones can be far off, and in four salts with nearly degenerate d orbitals Fe's Mössbauer splittings were mostly 1.6 to 3 times too large."}, "notes": ["The gradients are those of the magnetic state, whose order, uneven filling of the orbitals or slight distortion can give a site a gradient or an asymmetry that the structure's symmetry forbids."], "caution": "Some of these results are doubtful; see the notes after them.", "values": {"sites": null}, "structure": {"cell": {"a": 3.238, "c": 16.173}, "sites": [["Zr", "2g", 0, 0, 0.1975], ["Zr", "2g", 0, 0, 0.3991], ["Nb", "1a", 0, 0, 0], ["Ru", "1d", 0.5, 0.5, 0.5], ["Ru", "2h", 0.5, 0.5, 0.0949], ["Ru", "2h", 0.5, 0.5, 0.2976]], "relaxed_in": "r²SCAN", "starting_structure": "a calculated one from the Alexandria database"}, "ground_state": {"method": "r²SCAN", "program": "dft", "energy_above_hull_meV_per_atom": 23, "magnetic_order": "ferromagnetic", "kind_of_order_is_decided_in_this_method": false}, "notes_on_the_results": {"notes": ["The gradients are for atoms at rest. Vzz is the tensor's principal value of largest size, in 10²¹ V/m², and η its asymmetry. C_Q is the size of eQVzz/h, for ⁹³Nb, which has spin 9/2 and Q = −320 mb (Stone, IAEA, INDC(NDS)-0833, 2021). A site's number counts its element's sites in the structure's order. None is given as a value, since a gradient at Nb didn't settle.", "The gradient at Nb didn't settle, since its Vzz of about −0.03 changes by 0.07 on a coarser mesh of k-points.", "Vzz at other sites: Zr1 −0.05, Zr2 −0.24, Ru1 +1.28, Ru2 −2.75, Ru3 +1.60.", "At another element's site that isn't called unsure, a coarser mesh of k-points may change the gradient by up to a quarter, or by 0.04 × 10²¹ V/m² where it is small.", "The remaining notes are on the crystal's structure and ground state.", "The magnetic order is undecided, since the lowest states are too close to rank with confidence. DFT often gives a metal weak moments that the real one lacks, so this one's may not be real."]}, "run_times": {"this_property": ["r²SCAN single point with electric field gradients, 2 runs (10 atoms, spin-polarised): 50 s (1,176 k-points) and 86 s (2,352 k-points) on 16 vCPUs (AMD EPYC)."]}}